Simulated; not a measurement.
{"material": "amorphous Zr₀.₆Hf₀.₄O₁.₂₂N₀.₅₂ on 4H-SiC", "family": "amorphous insulators on GaN and silicon carbide", "design": {"channel": "4H-SiC", "host": "Zr", "guest": "Hf", "share": 0.4, "nitrogen": 0.3}, "what": "one periodic stack of amorphous Zr₀.₆Hf₀.₄O₁.₂₂N₀.₅₂ and 4H-SiC(0001), with two interfaces", "formula": "Hf14Zr21C120H24N22O49Si120", "method": "Quenched from the melt with the learned potential PET-MAD, and partly relaxed in r²SCAN with the channel's inner planes held. The barriers use this stack's line-up, HSE06 edges for the channel, and dielectric-dependent PBE0 edges for the vibrating glass. The channel is two mirrored halves, whose backs are capped with hydrogen and face each other across a gap.", "check_against_measurements": {"summary": "Barriers for holes were compared with 18 photoemission values from three groups, mostly of simple oxides on GaN. A change of insulator within one group's values was 0.63 eV off, against 1.03 eV for predicting no change, but among the metal oxides alone it was hardly better than predicting no change. Barriers for electrons failed the same check (1.6 eV off, no better than no change), and oxynitrides, the interface's own dipole and the other properties are unchecked.", "properties": {"barrier for holes": {"bar": "missed, with an error in a change of 0.63 eV, where 0.5 was allowed and predicting no change gives 1.03", "least_change_taken_as_resolved": "0.65 eV"}}, "failed": {"barrier for electrons": "an error in a change of 1.63 eV, against a bar of 0.50 and 1.60 for predicting no change"}}, "known_limit": "Against 12 measured cases on GaN and SiC, ten of this method's conduction edges were within about 0.8 eV, as often high as low. MgO's was about 3 eV too low, and that of an oxide of Al and Ti 1.5 eV too high. So a change in the barrier for electrons between insulators was no better than predicting none.", "caveats": ["By our own rule, a cell is partly crystallised if its cations' strongest Bragg peak is over half a perfect crystal's. Glassy ones have 0.15 to 0.4 of it, and some lie between.", "The hybrid's gaps of these glasses can miss those of real films by about 2 eV either way. Silica's is 9.9 eV against a measured 8.9 (Afanas'ev and Stesmans, 2000), and MgO's barriers on GaN are 2.3 eV for holes and 0.1 for electrons, against a measured 1.2 and 2.8 (Supardan and colleagues, 2019)."], "quench_ps": 13.8, "partly_crystallised": false, "strongest_bragg_peak_of_the_cations": 0.364, "barriers_ev": {"electrons": -0.119, "holes": 0.927}, "r2scan_gap_at_one_k_point_ev": 1.181, "largest_force_left_ev_angstrom": 0.445, "structure_from_learned_potential": {"lattice_angstrom": [[9.228, 5.328, 0.0], [-9.228, 5.328, 0.0], [0.0, 0.0, 43.91]], "sites_fractional": [["Si", 0.9972, 0.4978, 0.6248], ["Si", 0.1648, 0.8369, 0.6232], ["Si", 0.9976, 0.999, 0.6267], ["Si", 0.1671, 0.3364, 0.6273], ["Si", 0.3348, 0.6711, 0.6249], ["Si", 0.3383, 0.171, 0.625], ["Si", 0.5022, 0.503, 0.6237], ["Si", 0.6672, 0.8334, 0.624], ["Si", 0.5034, 0.0035, 0.6231], ["Si", 0.6682, 0.3329, 0.6231], ["Si", 0.8333, 0.6673, 0.6256], ["Si", 0.8334, 0.1647, 0.6254], ["C", 0.165, 0.6666, 0.6107], ["C", 0.3349, 0.0035, 0.6097], ["C", 0.1674, 0.1679, 0.6123], ["C", 0.3328, 0.5017, 0.611], ["C", 0.5006, 0.8346, 0.6095], ["C", 0.502, 0.3349, 0.6098], ["C", 0.6686, 0.6676, 0.6097], ["C", 0.8348, 0.0006, 0.6103], ["C", 0.6699, 0.1686, 0.6095], ["C", 0.8336, 0.5012, 0.6104], ["C", 0.9973, 0.8346, 0.6102], ["C", 0.0006, 0.3331, 0.611], ["Si", 0.1662, 0.6662, 0.5672], ["Si", 0.3334, 0.001, 0.5668], ["Si", 0.1664, 0.1667, 0.5679], ["Si", 0.3327, 0.5002, 0.5674], ["Si", 0.4999, 0.8332, 0.5668], ["Si", 0.5001, 0.3333, 0.5667], ["Si", 0.6674, 0.667, 0.5669], ["Si", 0.8341, 0.0002, 0.5672], ["Si", 0.6675, 0.1669, 0.5666], ["Si", 0.8336, 0.5005, 0.567], ["Si", 0.9989, 0.8338, 0.5671], ["Si", 0.0004, 0.3332, 0.5675], ["C", 0.1667, 0.5, 0.5525], ["C", 0.3333, 0.8333, 0.5525], ["C", 0.1667, 1.0, 0.5525], ["C", 0.3333, 0.3333, 0.5525], ["C", 0.5, 0.6667, 0.5525], ["C", 0.5, 0.1667, 0.5525], ["C", 0.6667, 0.5, 0.5525], ["C", 0.8333, 0.8333, 0.5525], ["C", 0.6667, 1.0, 0.5525], ["C", 0.8333, 0.3333, 0.5525], ["C", 0.0, 0.6667, 0.5525], ["C", 0.0, 0.1667, 0.5525], ["Si", 0.1667, 0.5, 0.5094], ["Si", 0.3333, 0.8333, 0.5094], ["Si", 0.1667, 1.0, 0.5094], ["Si", 0.3333, 0.3333, 0.5094], ["Si", 0.5, 0.6667, 0.5094], ["Si", 0.5, 0.1667, 0.5094], ["Si", 0.6667, 0.5, 0.5094], ["Si", 0.8333, 0.8333, 0.5094], ["Si", 0.6667, 1.0, 0.5094], ["Si", 0.8333, 0.3333, 0.5094], ["Si", 0.0, 0.6667, 0.5094], ["Si", 0.0, 0.1667, 0.5094], ["C", 0.1667, 0.6667, 0.4951], ["C", 0.3333, 0.0, 0.4951], ["C", 0.1667, 0.1667, 0.4951], ["C", 0.3333, 0.5, 0.4951], ["C", 0.5, 0.8333, 0.4951], ["C", 0.5, 0.3333, 0.4951], ["C", 0.6667, 0.6667, 0.4951], ["C", 0.8333, 0.0, 0.4951], ["C", 0.6667, 0.1667, 0.4951], ["C", 0.8333, 0.5, 0.4951], ["C", 0.0, 0.8333, 0.4951], ["C", 0.0, 0.3333, 0.4951], ["Si", 0.1667, 0.6667, 0.4521], ["Si", 0.3333, 0.0, 0.4521], ["Si", 0.1667, 0.1667, 0.4521], ["Si", 0.3333, 0.5, 0.4521], ["Si", 0.5, 0.8333, 0.4521], ["Si", 0.5, 0.3333, 0.4521], ["Si", 0.6667, 0.6667, 0.4521], ["Si", 0.8333, 0.0, 0.4521], ["Si", 0.6667, 0.1667, 0.4521], ["Si", 0.8333, 0.5, 0.4521], ["Si", 0.0, 0.8333, 0.4521], ["Si", 0.0, 0.3333, 0.4521], ["C", 1.0, 0.5, 0.4379], ["C", 0.1667, 0.8333, 0.4379], ["C", 0.0, 0.0, 0.4379], ["C", 0.1667, 0.3333, 0.4379], ["C", 0.3333, 0.6667, 0.4379], ["C", 0.3333, 0.1667, 0.4379], ["C", 0.5, 0.5, 0.4379], ["C", 0.6667, 0.8333, 0.4379], ["C", 0.5, 1.0, 0.4379], ["C", 0.6667, 0.3333, 0.4379], ["C", 0.8333, 0.6667, 0.4379], ["C", 0.8333, 0.1667, 0.4379], ["Si", 1.0, 0.5, 0.3947], ["Si", 0.1667, 0.8333, 0.3947], ["Si", 0.0, 0.0, 0.3947], ["Si", 0.1667, 0.3333, 0.3947], ["Si", 0.3333, 0.6667, 0.3947], ["Si", 0.3333, 0.1667, 0.3947], ["Si", 0.5, 0.5, 0.3947], ["Si", 0.6667, 0.8333, 0.3947], ["Si", 0.5, 1.0, 0.3947], ["Si", 0.6667, 0.3333, 0.3947], ["Si", 0.8333, 0.6667, 0.3947], ["Si", 0.8333, 0.1667, 0.3947], ["C", 0.1667, 0.6667, 0.3804], ["C", 0.3333, 0.0, 0.3804], ["C", 0.1667, 0.1667, 0.3804], ["C", 0.3333, 0.5, 0.3804], ["C", 0.5, 0.8333, 0.3804], ["C", 0.5, 0.3333, 0.3804], ["C", 0.6667, 0.6667, 0.3804], ["C", 0.8333, 0.0, 0.3804], ["C", 0.6667, 0.1667, 0.3804], ["C", 0.8333, 0.5, 0.3804], ["C", 0.0, 0.8333, 0.3804], ["C", 0.0, 0.3333, 0.3804], ["H", 0.1667, 0.6667, 0.356], ["H", 0.3333, 0.0, 0.356], ["H", 0.1667, 0.1667, 0.356], ["H", 0.3333, 0.5, 0.356], ["H", 0.5, 0.8333, 0.356], ["H", 0.5, 0.3333, 0.356], ["H", 0.6667, 0.6667, 0.356], ["H", 0.8333, 0.0, 0.356], ["H", 0.6667, 0.1667, 0.356], ["H", 0.8333, 0.5, 0.356], ["H", 0.0, 0.8333, 0.356], ["H", 0.0, 0.3333, 0.356], ["Si", 0.9983, 0.5026, 0.9991], ["Si", 0.1639, 0.8412, 0.0004], ["Si", 0.0025, 0.0094, 0.0008], ["Si", 0.1653, 0.3384, 0.0022], ["Si", 0.3344, 0.6712, 0.008], ["Si", 0.3311, 0.1714, 0.9985], ["Si", 0.502, 0.5027, 0.0007], ["Si", 0.6674, 0.8364, 0.9991], ["Si", 0.4943, 0.0046, 0.9967], ["Si", 0.6686, 0.3376, 0.998], ["Si", 0.8322, 0.67, 0.9987], ["Si", 0.8281, 0.1667, 0.0004], ["C", 0.1653, 0.6704, 0.0134], ["C", 0.3315, 0.0046, 0.0137], ["C", 0.1682, 0.1727, 0.0151], ["C", 0.3353, 0.5045, 0.0152], ["C", 0.5008, 0.8395, 0.0135], ["C", 0.5005, 0.3348, 0.0135], ["C", 0.6666, 0.67, 0.0143], ["C", 0.8326, 0.0033, 0.0146], ["C", 0.6624, 0.1683, 0.0133], ["C", 0.8341, 0.5039, 0.0137], ["C", 0.9973, 0.8376, 0.0143], ["C", 0.9961, 0.336, 0.0142], ["Si", 0.1656, 0.6672, 0.0579], ["Si", 0.3336, 0.0018, 0.0568], ["Si", 0.167, 0.1671, 0.0576], ["Si", 0.3342, 0.5004, 0.0586], ["Si", 0.5011, 0.8354, 0.0577], ["Si", 0.5006, 0.3331, 0.0568], ["Si", 0.6674, 0.6673, 0.0571], ["Si", 0.8334, 0.0004, 0.0574], ["Si", 0.6654, 0.1672, 0.0566], ["Si", 0.8329, 0.5002, 0.0568], ["Si", 0.9992, 0.8342, 0.0572], ["Si", 0.9982, 0.3331, 0.0574], ["C", 0.1667, 0.5, 0.0716], ["C", 0.3333, 0.8333, 0.0716], ["C", 0.1667, 1.0, 0.0716], ["C", 0.3333, 0.3333, 0.0716], ["C", 0.5, 0.6667, 0.0716], ["C", 0.5, 0.1667, 0.0716], ["C", 0.6667, 0.5, 0.0716], ["C", 0.8333, 0.8333, 0.0716], ["C", 0.6667, 1.0, 0.0716], ["C", 0.8333, 0.3333, 0.0716], ["C", 0.0, 0.6667, 0.0716], ["C", 0.0, 0.1667, 0.0716], ["Si", 0.1667, 0.5, 0.1147], ["Si", 0.3333, 0.8333, 0.1147], ["Si", 0.1667, 1.0, 0.1147], ["Si", 0.3333, 0.3333, 0.1147], ["Si", 0.5, 0.6667, 0.1147], ["Si", 0.5, 0.1667, 0.1147], ["Si", 0.6667, 0.5, 0.1147], ["Si", 0.8333, 0.8333, 0.1147], ["Si", 0.6667, 1.0, 0.1147], ["Si", 0.8333, 0.3333, 0.1147], ["Si", 0.0, 0.6667, 0.1147], ["Si", 0.0, 0.1667, 0.1147], ["C", 0.1667, 0.6667, 0.129], ["C", 0.3333, 0.0, 0.129], ["C", 0.1667, 0.1667, 0.129], ["C", 0.3333, 0.5, 0.129], ["C", 0.5, 0.8333, 0.129], ["C", 0.5, 0.3333, 0.129], ["C", 0.6667, 0.6667, 0.129], ["C", 0.8333, 0.0, 0.129], ["C", 0.6667, 0.1667, 0.129], ["C", 0.8333, 0.5, 0.129], ["C", 0.0, 0.8333, 0.129], ["C", 0.0, 0.3333, 0.129], ["Si", 0.1667, 0.6667, 0.172], ["Si", 0.3333, 0.0, 0.172], ["Si", 0.1667, 0.1667, 0.172], ["Si", 0.3333, 0.5, 0.172], ["Si", 0.5, 0.8333, 0.172], ["Si", 0.5, 0.3333, 0.172], ["Si", 0.6667, 0.6667, 0.172], ["Si", 0.8333, 0.0, 0.172], ["Si", 0.6667, 0.1667, 0.172], ["Si", 0.8333, 0.5, 0.172], ["Si", 0.0, 0.8333, 0.172], ["Si", 0.0, 0.3333, 0.172], ["C", 1.0, 0.5, 0.1862], ["C", 0.1667, 0.8333, 0.1862], ["C", 0.0, 0.0, 0.1862], ["C", 0.1667, 0.3333, 0.1862], ["C", 0.3333, 0.6667, 0.1862], ["C", 0.3333, 0.1667, 0.1862], ["C", 0.5, 0.5, 0.1862], ["C", 0.6667, 0.8333, 0.1862], ["C", 0.5, 1.0, 0.1862], ["C", 0.6667, 0.3333, 0.1862], ["C", 0.8333, 0.6667, 0.1862], ["C", 0.8333, 0.1667, 0.1862], ["Si", 1.0, 0.5, 0.2294], ["Si", 0.1667, 0.8333, 0.2294], ["Si", 0.0, 0.0, 0.2294], ["Si", 0.1667, 0.3333, 0.2294], ["Si", 0.3333, 0.6667, 0.2294], ["Si", 0.3333, 0.1667, 0.2294], ["Si", 0.5, 0.5, 0.2294], ["Si", 0.6667, 0.8333, 0.2294], ["Si", 0.5, 1.0, 0.2294], ["Si", 0.6667, 0.3333, 0.2294], ["Si", 0.8333, 0.6667, 0.2294], ["Si", 0.8333, 0.1667, 0.2294], ["C", 0.1667, 0.6667, 0.2437], ["C", 0.3333, 0.0, 0.2437], ["C", 0.1667, 0.1667, 0.2437], ["C", 0.3333, 0.5, 0.2437], ["C", 0.5, 0.8333, 0.2437], ["C", 0.5, 0.3333, 0.2437], ["C", 0.6667, 0.6667, 0.2437], ["C", 0.8333, 0.0, 0.2437], ["C", 0.6667, 0.1667, 0.2437], ["C", 0.8333, 0.5, 0.2437], ["C", 0.0, 0.8333, 0.2437], ["C", 0.0, 0.3333, 0.2437], ["H", 0.1667, 0.6667, 0.2681], ["H", 0.3333, 0.0, 0.2681], ["H", 0.1667, 0.1667, 0.2681], ["H", 0.3333, 0.5, 0.2681], ["H", 0.5, 0.8333, 0.2681], ["H", 0.5, 0.3333, 0.2681], ["H", 0.6667, 0.6667, 0.2681], ["H", 0.8333, 0.0, 0.2681], ["H", 0.6667, 0.1667, 0.2681], ["H", 0.8333, 0.5, 0.2681], ["H", 0.0, 0.8333, 0.2681], ["H", 0.0, 0.3333, 0.2681], ["O", 0.003, 0.5098, 0.9613], ["Hf", 0.8719, 0.3243, 0.931], ["O", 0.5053, 0.8664, 0.8977], ["Hf", 0.8059, 0.9667, 0.814], ["N", 0.7818, 0.1317, 0.729], ["O", 0.5014, 0.4948, 0.9638], ["O", 0.9337, 0.6862, 0.7396], ["Hf", 0.1773, 0.1715, 0.6883], ["N", 0.1661, 0.9852, 0.7202], ["O", 0.8991, 0.3405, 0.7859], ["Zr", 0.0018, 0.8139, 0.6919], ["N", 0.4244, 0.9259, 0.8299], ["O", 0.7602, 0.0975, 0.8416], ["N", 0.6733, 0.8473, 0.9607], ["N", 0.3445, 0.4068, 0.9021], ["O", 0.6712, 0.3306, 0.6616], ["O", 0.737, 0.57, 0.8489], ["Zr", 0.5706, 0.4466, 0.8148], ["N", 0.3357, 0.683, 0.6653], ["Zr", 0.5524, 0.3877, 0.6901], ["Hf", 0.3334, 0.8685, 0.6842], ["Hf", 0.4545, 0.7704, 0.8108], ["N", 0.9944, 0.996, 0.668], ["N", 0.3856, 0.2892, 0.7838], ["O", 0.3544, 0.192, 0.6636], ["Zr", 0.8166, 0.3031, 0.6926], ["N", 0.8306, 0.6721, 0.9594], ["Zr", 0.7805, 0.7746, 0.8695], ["Zr", 0.5822, 0.9884, 0.7481], ["O", 0.3699, 0.7923, 0.7695], ["Hf", 0.8545, 0.8694, 0.9382], ["Hf", 0.6393, 0.9785, 0.9315], ["N", 0.167, 0.3408, 0.6674], ["O", 0.4314, 0.0041, 0.721], ["O", 0.9262, 0.9763, 0.8502], ["Zr", 0.7464, 0.3946, 0.8671], ["Hf", 0.9721, 0.2569, 0.753], ["N", 0.9903, 0.4193, 0.7252], ["O", 0.9449, 0.4631, 0.8499], ["O", 0.8159, 0.1656, 0.9627], ["O", 0.5842, 0.367, 0.8981], ["N", 0.663, 0.829, 0.6627], ["Zr", 0.1844, 0.7797, 0.7571], ["O", 0.862, 0.4923, 0.9099], ["O", 0.7066, 0.3781, 0.722], ["O", 0.6846, 0.3527, 0.9605], ["Zr", 0.5079, 0.6681, 0.6892], ["O", 0.9844, 0.481, 0.6632], ["N", 0.1622, 0.8461, 0.6618], ["O", 0.5914, 0.8391, 0.7204], ["Zr", 0.6415, 0.5056, 0.9333], ["O", 0.0739, 0.2944, 0.8415], ["Zr", 0.4268, 0.577, 0.8724], ["N", 0.4829, 0.9982, 0.9581], ["O", 0.2885, 0.6074, 0.8362], ["N", 0.3995, 0.4196, 0.842], ["O", 0.2027, 0.8022, 0.9099], ["Zr", 0.0757, 0.4725, 0.8188], ["O", 0.6418, 0.9284, 0.7863], ["O", 0.9247, 0.7795, 0.904], ["Hf", 0.3853, 0.2501, 0.8762], ["O", 0.5843, 0.5613, 0.7221], ["Zr", 0.1606, 0.5105, 0.6914], ["N", 0.8247, 0.1574, 0.6645], ["O", 0.186, 0.7137, 0.7142], ["O", 0.0097, 0.0261, 0.9633], ["O", 0.2532, 0.1238, 0.8395], ["Zr", 0.3923, 0.0827, 0.812], ["Zr", 0.3193, 0.9966, 0.929], ["O", 0.728, 0.5201, 0.7791], ["O", 0.3202, 0.5369, 0.7205], ["O", 0.1772, 0.3585, 0.9662], ["O", 0.8601, 0.8669, 0.7244], ["Hf", 0.7339, 0.6866, 0.7543], ["N", 0.6186, 0.777, 0.8411], ["N", 0.8085, 0.9634, 0.9035], ["O", 0.1535, 0.8419, 0.9634], ["O", 0.0614, 0.6145, 0.7849], ["O", 0.503, 0.0086, 0.6601], ["O", 0.4339, 0.0853, 0.8897], ["O", 0.8434, 0.6683, 0.6633], ["Zr", 0.3782, 0.4489, 0.7547], ["O", 0.2188, 0.1097, 0.9064], ["N", 0.7425, 0.1885, 0.8975], ["O", 0.0249, 0.2799, 0.9124], ["Hf", 0.212, 0.2599, 0.8152], ["O", 0.3721, 0.2935, 0.7193], ["Zr", 0.0315, 0.9823, 0.7567], ["Zr", 0.7951, 0.9846, 0.6918], ["Hf", 0.1981, 0.2607, 0.9301], ["O", 0.1967, 0.4061, 0.7818], ["O", 0.5176, 0.1182, 0.7733], ["Hf", 0.8706, 0.4789, 0.7563], ["O", 0.001, 0.1188, 0.7887], ["O", 0.5343, 0.608, 0.7806], ["O", 0.8547, 0.8375, 0.7856], ["O", 0.0855, 0.1783, 0.7306], ["O", 0.3162, 0.1679, 0.9612], ["N", 0.2085, 0.9741, 0.7787], ["N", 0.565, 0.2684, 0.8383], ["Hf", 0.9068, 0.1427, 0.876], ["Zr", 0.3627, 0.1258, 0.7452], ["N", 0.5133, 0.5087, 0.6627], ["Zr", 0.0163, 0.6858, 0.9294], ["Zr", 0.5587, 0.0197, 0.8664], ["O", 0.6221, 0.6478, 0.9009]]}, "structure_after_r2scan": {"lattice_angstrom": [[9.228, 5.328, 0.0], [-9.228, 5.328, 0.0], [0.0, 0.0, 43.91]], "sites_fractional": [["Si", 0.0003, 0.4954, 0.6246], ["Si", 0.1668, 0.8331, 0.623], ["Si", 0.0009, 0.997, 0.6263], ["Si", 0.1692, 0.3328, 0.6268], ["Si", 0.3378, 0.6689, 0.6248], ["Si", 0.3412, 0.1688, 0.6242], ["Si", 0.5048, 0.5009, 0.6235], ["Si", 0.6695, 0.8319, 0.6234], ["Si", 0.5042, 0.0008, 0.6227], ["Si", 0.6709, 0.331, 0.6226], ["Si", 0.8355, 0.6652, 0.625], ["Si", 0.8345, 0.162, 0.6246], ["C", 0.1675, 0.6641, 0.6105], ["C", 0.336, 0.0008, 0.6094], ["C", 0.1697, 0.1656, 0.6118], ["C", 0.3352, 0.4997, 0.6108], ["C", 0.5027, 0.8332, 0.6093], ["C", 0.5047, 0.3335, 0.6095], ["C", 0.6707, 0.6659, 0.6094], ["C", 0.8372, 0.9986, 0.6099], ["C", 0.6705, 0.1661, 0.6092], ["C", 0.8364, 0.4994, 0.6102], ["C", 0.9997, 0.8324, 0.6099], ["C", 0.0023, 0.3309, 0.6106], ["Si", 0.1666, 0.6656, 0.5671], ["Si", 0.3336, 0.0004, 0.5667], ["Si", 0.1667, 0.1661, 0.5677], ["Si", 0.3332, 0.4999, 0.5674], ["Si", 0.5002, 0.8329, 0.5667], ["Si", 0.5007, 0.3332, 0.5666], ["Si", 0.6677, 0.6667, 0.5668], ["Si", 0.8345, 0.9998, 0.567], ["Si", 0.6675, 0.1665, 0.5665], ["Si", 0.8341, 0.5002, 0.5669], ["Si", 0.9993, 0.8335, 0.567], ["Si", 0.0006, 0.3328, 0.5674], ["C", 0.1667, 0.5, 0.5525], ["C", 0.3333, 0.8333, 0.5525], ["C", 0.1667, 1.0, 0.5525], ["C", 0.3333, 0.3333, 0.5525], ["C", 0.5, 0.6667, 0.5525], ["C", 0.5, 0.1667, 0.5525], ["C", 0.6667, 0.5, 0.5525], ["C", 0.8333, 0.8333, 0.5525], ["C", 0.6667, 1.0, 0.5525], ["C", 0.8333, 0.3333, 0.5525], ["C", 0.0, 0.6667, 0.5525], ["C", 0.0, 0.1667, 0.5525], ["Si", 0.1667, 0.5, 0.5094], ["Si", 0.3333, 0.8333, 0.5094], ["Si", 0.1667, 1.0, 0.5094], ["Si", 0.3333, 0.3333, 0.5094], ["Si", 0.5, 0.6667, 0.5094], ["Si", 0.5, 0.1667, 0.5094], ["Si", 0.6667, 0.5, 0.5094], ["Si", 0.8333, 0.8333, 0.5094], ["Si", 0.6667, 1.0, 0.5094], ["Si", 0.8333, 0.3333, 0.5094], ["Si", 0.0, 0.6667, 0.5094], ["Si", 0.0, 0.1667, 0.5094], ["C", 0.1667, 0.6667, 0.4951], ["C", 0.3333, 0.0, 0.4951], ["C", 0.1667, 0.1667, 0.4951], ["C", 0.3333, 0.5, 0.4951], ["C", 0.5, 0.8333, 0.4951], ["C", 0.5, 0.3333, 0.4951], ["C", 0.6667, 0.6667, 0.4951], ["C", 0.8333, 0.0, 0.4951], ["C", 0.6667, 0.1667, 0.4951], ["C", 0.8333, 0.5, 0.4951], ["C", 0.0, 0.8333, 0.4951], ["C", 0.0, 0.3333, 0.4951], ["Si", 0.1667, 0.6667, 0.4521], ["Si", 0.3333, 0.0, 0.4521], ["Si", 0.1667, 0.1667, 0.4521], ["Si", 0.3333, 0.5, 0.4521], ["Si", 0.5, 0.8333, 0.4521], ["Si", 0.5, 0.3333, 0.4521], ["Si", 0.6667, 0.6667, 0.4521], ["Si", 0.8333, 0.0, 0.4521], ["Si", 0.6667, 0.1667, 0.4521], ["Si", 0.8333, 0.5, 0.4521], ["Si", 0.0, 0.8333, 0.4521], ["Si", 0.0, 0.3333, 0.4521], ["C", 1.0, 0.5, 0.4379], ["C", 0.1667, 0.8333, 0.4379], ["C", 0.0, 0.0, 0.4379], ["C", 0.1667, 0.3333, 0.4379], ["C", 0.3333, 0.6667, 0.4379], ["C", 0.3333, 0.1667, 0.4379], ["C", 0.5, 0.5, 0.4379], ["C", 0.6667, 0.8333, 0.4379], ["C", 0.5, 1.0, 0.4379], ["C", 0.6667, 0.3333, 0.4379], ["C", 0.8333, 0.6667, 0.4379], ["C", 0.8333, 0.1667, 0.4379], ["Si", 1.0, 0.5, 0.3947], ["Si", 0.1667, 0.8333, 0.3947], ["Si", 0.0, 0.0, 0.3947], ["Si", 0.1667, 0.3333, 0.3947], ["Si", 0.3333, 0.6667, 0.3947], ["Si", 0.3333, 0.1667, 0.3947], ["Si", 0.5, 0.5, 0.3947], ["Si", 0.6667, 0.8333, 0.3947], ["Si", 0.5, 1.0, 0.3947], ["Si", 0.6667, 0.3333, 0.3947], ["Si", 0.8333, 0.6667, 0.3947], ["Si", 0.8333, 0.1667, 0.3947], ["C", 0.1667, 0.6667, 0.3804], ["C", 0.3333, 0.0, 0.3804], ["C", 0.1667, 0.1667, 0.3804], ["C", 0.3333, 0.5, 0.3804], ["C", 0.5, 0.8333, 0.3804], ["C", 0.5, 0.3333, 0.3804], ["C", 0.6667, 0.6667, 0.3804], ["C", 0.8333, 0.0, 0.3804], ["C", 0.6667, 0.1667, 0.3804], ["C", 0.8333, 0.5, 0.3804], ["C", 0.0, 0.8333, 0.3804], ["C", 0.0, 0.3333, 0.3804], ["H", 0.1667, 0.6667, 0.356], ["H", 0.3333, 0.0, 0.356], ["H", 0.1667, 0.1667, 0.356], ["H", 0.3333, 0.5, 0.356], ["H", 0.5, 0.8333, 0.356], ["H", 0.5, 0.3333, 0.356], ["H", 0.6667, 0.6667, 0.356], ["H", 0.8333, 0.0, 0.356], ["H", 0.6667, 0.1667, 0.356], ["H", 0.8333, 0.5, 0.356], ["H", 0.0, 0.8333, 0.356], ["H", 0.0, 0.3333, 0.356], ["Si", 0.9965, 0.499, 0.0003], ["Si", 0.1635, 0.8382, 0.0005], ["Si", 0.0005, 0.0039, 0.0002], ["Si", 0.1577, 0.3332, 0.0006], ["Si", 0.3325, 0.6692, 0.0076], ["Si", 0.3314, 0.1674, 0.9999], ["Si", 0.493, 0.4956, 0.0004], ["Si", 0.6674, 0.8336, 0.9981], ["Si", 0.4964, 0.0015, 0.9967], ["Si", 0.6627, 0.3361, 0.9985], ["Si", 0.8292, 0.6633, 0.9976], ["Si", 0.8281, 0.166, 0.0002], ["C", 0.1641, 0.6685, 0.014], ["C", 0.3319, 0.001, 0.0139], ["C", 0.1661, 0.1703, 0.0143], ["C", 0.3281, 0.4996, 0.0145], ["C", 0.5004, 0.8361, 0.0133], ["C", 0.4966, 0.3326, 0.0148], ["C", 0.6624, 0.6644, 0.0131], ["C", 0.8318, 0.0013, 0.0142], ["C", 0.6621, 0.1672, 0.013], ["C", 0.8318, 0.5002, 0.0138], ["C", 0.9953, 0.8331, 0.014], ["C", 0.9942, 0.3329, 0.0148], ["Si", 0.1657, 0.667, 0.0581], ["Si", 0.3337, 0.0009, 0.0569], ["Si", 0.1664, 0.167, 0.0572], ["Si", 0.3327, 0.4993, 0.0582], ["Si", 0.501, 0.8346, 0.0575], ["Si", 0.5, 0.3329, 0.0572], ["Si", 0.6667, 0.6662, 0.0565], ["Si", 0.8332, 0.0, 0.057], ["Si", 0.6654, 0.167, 0.0564], ["Si", 0.8325, 0.4996, 0.0568], ["Si", 0.9986, 0.8332, 0.0569], ["Si", 0.998, 0.3324, 0.0575], ["C", 0.1667, 0.5, 0.0716], ["C", 0.3333, 0.8333, 0.0716], ["C", 0.1667, 1.0, 0.0716], ["C", 0.3333, 0.3333, 0.0716], ["C", 0.5, 0.6667, 0.0716], ["C", 0.5, 0.1667, 0.0716], ["C", 0.6667, 0.5, 0.0716], ["C", 0.8333, 0.8333, 0.0716], ["C", 0.6667, 1.0, 0.0716], ["C", 0.8333, 0.3333, 0.0716], ["C", 0.0, 0.6667, 0.0716], ["C", 0.0, 0.1667, 0.0716], ["Si", 0.1667, 0.5, 0.1147], ["Si", 0.3333, 0.8333, 0.1147], ["Si", 0.1667, 1.0, 0.1147], ["Si", 0.3333, 0.3333, 0.1147], ["Si", 0.5, 0.6667, 0.1147], ["Si", 0.5, 0.1667, 0.1147], ["Si", 0.6667, 0.5, 0.1147], ["Si", 0.8333, 0.8333, 0.1147], ["Si", 0.6667, 1.0, 0.1147], ["Si", 0.8333, 0.3333, 0.1147], ["Si", 0.0, 0.6667, 0.1147], ["Si", 0.0, 0.1667, 0.1147], ["C", 0.1667, 0.6667, 0.129], ["C", 0.3333, 0.0, 0.129], ["C", 0.1667, 0.1667, 0.129], ["C", 0.3333, 0.5, 0.129], ["C", 0.5, 0.8333, 0.129], ["C", 0.5, 0.3333, 0.129], ["C", 0.6667, 0.6667, 0.129], ["C", 0.8333, 0.0, 0.129], ["C", 0.6667, 0.1667, 0.129], ["C", 0.8333, 0.5, 0.129], ["C", 0.0, 0.8333, 0.129], ["C", 0.0, 0.3333, 0.129], ["Si", 0.1667, 0.6667, 0.172], ["Si", 0.3333, 0.0, 0.172], ["Si", 0.1667, 0.1667, 0.172], ["Si", 0.3333, 0.5, 0.172], ["Si", 0.5, 0.8333, 0.172], ["Si", 0.5, 0.3333, 0.172], ["Si", 0.6667, 0.6667, 0.172], ["Si", 0.8333, 0.0, 0.172], ["Si", 0.6667, 0.1667, 0.172], ["Si", 0.8333, 0.5, 0.172], ["Si", 0.0, 0.8333, 0.172], ["Si", 0.0, 0.3333, 0.172], ["C", 1.0, 0.5, 0.1862], ["C", 0.1667, 0.8333, 0.1862], ["C", 0.0, 0.0, 0.1862], ["C", 0.1667, 0.3333, 0.1862], ["C", 0.3333, 0.6667, 0.1862], ["C", 0.3333, 0.1667, 0.1862], ["C", 0.5, 0.5, 0.1862], ["C", 0.6667, 0.8333, 0.1862], ["C", 0.5, 1.0, 0.1862], ["C", 0.6667, 0.3333, 0.1862], ["C", 0.8333, 0.6667, 0.1862], ["C", 0.8333, 0.1667, 0.1862], ["Si", 1.0, 0.5, 0.2294], ["Si", 0.1667, 0.8333, 0.2294], ["Si", 0.0, 0.0, 0.2294], ["Si", 0.1667, 0.3333, 0.2294], ["Si", 0.3333, 0.6667, 0.2294], ["Si", 0.3333, 0.1667, 0.2294], ["Si", 0.5, 0.5, 0.2294], ["Si", 0.6667, 0.8333, 0.2294], ["Si", 0.5, 1.0, 0.2294], ["Si", 0.6667, 0.3333, 0.2294], ["Si", 0.8333, 0.6667, 0.2294], ["Si", 0.8333, 0.1667, 0.2294], ["C", 0.1667, 0.6667, 0.2437], ["C", 0.3333, 0.0, 0.2437], ["C", 0.1667, 0.1667, 0.2437], ["C", 0.3333, 0.5, 0.2437], ["C", 0.5, 0.8333, 0.2437], ["C", 0.5, 0.3333, 0.2437], ["C", 0.6667, 0.6667, 0.2437], ["C", 0.8333, 0.0, 0.2437], ["C", 0.6667, 0.1667, 0.2437], ["C", 0.8333, 0.5, 0.2437], ["C", 0.0, 0.8333, 0.2437], ["C", 0.0, 0.3333, 0.2437], ["H", 0.1667, 0.6667, 0.2681], ["H", 0.3333, 0.0, 0.2681], ["H", 0.1667, 0.1667, 0.2681], ["H", 0.3333, 0.5, 0.2681], ["H", 0.5, 0.8333, 0.2681], ["H", 0.5, 0.3333, 0.2681], ["H", 0.6667, 0.6667, 0.2681], ["H", 0.8333, 0.0, 0.2681], ["H", 0.6667, 0.1667, 0.2681], ["H", 0.8333, 0.5, 0.2681], ["H", 0.0, 0.8333, 0.2681], ["H", 0.0, 0.3333, 0.2681], ["O", 0.0086, 0.5035, 0.9629], ["Hf", 0.9517, 0.3262, 0.931], ["O", 0.5382, 0.8748, 0.8969], ["Hf", 0.8337, 0.9598, 0.813], ["N", 0.7908, 0.1243, 0.7273], ["O", 0.4639, 0.4718, 0.9635], ["O", 0.95, 0.6822, 0.7381], ["Hf", 0.1878, 0.1667, 0.688], ["N", 0.1821, 0.9824, 0.7182], ["O", 0.9197, 0.3374, 0.7845], ["Zr", 0.0055, 0.808, 0.6914], ["N", 0.4561, 0.9227, 0.83], ["O", 0.7882, 0.0876, 0.8411], ["N", 0.6806, 0.8472, 0.9596], ["N", 0.4048, 0.4126, 0.9039], ["O", 0.6781, 0.3287, 0.6609], ["O", 0.769, 0.5611, 0.8495], ["Zr", 0.6117, 0.4364, 0.8169], ["N", 0.3416, 0.6795, 0.6651], ["Zr", 0.5657, 0.3895, 0.6899], ["Hf", 0.3361, 0.8637, 0.6845], ["Hf", 0.4812, 0.7613, 0.8103], ["N", 0.001, 0.9928, 0.6673], ["N", 0.4146, 0.2883, 0.7836], ["O", 0.3598, 0.1883, 0.6624], ["Zr", 0.8256, 0.3007, 0.6917], ["N", 0.8265, 0.6573, 0.9581], ["Zr", 0.8134, 0.7707, 0.8694], ["Zr", 0.5977, 0.9787, 0.7487], ["O", 0.3907, 0.7838, 0.7699], ["Hf", 0.8565, 0.8551, 0.9375], ["Hf", 0.6594, 0.9913, 0.9319], ["N", 0.1717, 0.3331, 0.6665], ["O", 0.4396, 0.9876, 0.7227], ["O", 0.9551, 0.9661, 0.8485], ["Zr", 0.7923, 0.3901, 0.8703], ["Hf", 0.9759, 0.2422, 0.7516], ["N", 0.9994, 0.4089, 0.724], ["O", 0.9709, 0.4608, 0.8458], ["O", 0.8264, 0.1702, 0.9621], ["O", 0.6312, 0.3753, 0.899], ["N", 0.6669, 0.8259, 0.6621], ["Zr", 0.2091, 0.7768, 0.7568], ["O", 0.9423, 0.4852, 0.9071], ["O", 0.719, 0.3731, 0.7215], ["O", 0.6558, 0.3532, 0.9619], ["Zr", 0.5159, 0.6649, 0.689], ["O", 0.9924, 0.4774, 0.6629], ["N", 0.1643, 0.8369, 0.6616], ["O", 0.6073, 0.8322, 0.7205], ["Zr", 0.6227, 0.4925, 0.9337], ["O", 0.1016, 0.2891, 0.8397], ["Zr", 0.4649, 0.5817, 0.8707], ["N", 0.4946, 0.9945, 0.9578], ["O", 0.3198, 0.6007, 0.836], ["N", 0.4367, 0.4165, 0.8426], ["O", 0.2201, 0.795, 0.9109], ["Zr", 0.1035, 0.4652, 0.8163], ["O", 0.6674, 0.9207, 0.7861], ["O", 0.9455, 0.7684, 0.9041], ["Hf", 0.4275, 0.2498, 0.8771], ["O", 0.602, 0.5599, 0.7211], ["Zr", 0.1704, 0.5021, 0.6913], ["N", 0.8267, 0.1508, 0.6636], ["O", 0.203, 0.7036, 0.7149], ["O", 0.0093, 0.0113, 0.9629], ["O", 0.2872, 0.1236, 0.8404], ["Zr", 0.4162, 0.0728, 0.8121], ["Zr", 0.3311, 0.9888, 0.9292], ["O", 0.7442, 0.5151, 0.778], ["O", 0.3313, 0.523, 0.7196], ["O", 0.1455, 0.3387, 0.9636], ["O", 0.875, 0.8657, 0.7244], ["Hf", 0.7483, 0.6842, 0.7542], ["N", 0.6415, 0.7588, 0.8405], ["N", 0.8339, 0.956, 0.9017], ["O", 0.1607, 0.8381, 0.9635], ["O", 0.0835, 0.6086, 0.7831], ["O", 0.5009, 0.0023, 0.6597], ["O", 0.4662, 0.0847, 0.8923], ["O", 0.8457, 0.6659, 0.6627], ["Zr", 0.3986, 0.446, 0.7547], ["O", 0.2527, 0.1197, 0.9066], ["N", 0.7912, 0.1943, 0.8977], ["O", 0.0824, 0.275, 0.9078], ["Hf", 0.2564, 0.2681, 0.8169], ["O", 0.3865, 0.2873, 0.7189], ["Zr", 0.0503, 0.9784, 0.7558], ["Zr", 0.804, 0.981, 0.6907], ["Hf", 0.2539, 0.2761, 0.9328], ["O", 0.2258, 0.4034, 0.7828], ["O", 0.5404, 0.1152, 0.7732], ["Hf", 0.8913, 0.4785, 0.7557], ["O", 0.0096, 0.1101, 0.7863], ["O", 0.5534, 0.6153, 0.7789], ["O", 0.8807, 0.8298, 0.7851], ["O", 0.0982, 0.1732, 0.7298], ["O", 0.3249, 0.1628, 0.9624], ["N", 0.2336, 0.9737, 0.7775], ["N", 0.5978, 0.2563, 0.84], ["Hf", 0.9399, 0.1335, 0.8749], ["Zr", 0.3843, 0.1235, 0.7453], ["N", 0.5178, 0.5053, 0.6624], ["Zr", 0.03, 0.676, 0.9303], ["Zr", 0.5925, 0.0258, 0.8655], ["O", 0.6531, 0.6557, 0.901]]}, "definitions": "The barrier for holes is the channel's valence edge less the insulator's, and that for electrons is the insulator's conduction edge less the channel's. By our own rule, the glass's valence edge passes over one filled level for every 20 anions, which in oxides usually puts it 0.2 to 0.7 eV under the highest, and with nitrogen can put it further. Its conduction edge passes over up to as many empty levels that are spread over fewer than ten atoms.", "run_times": ["r²SCAN and HSE06 on the channel's crystal (8 atoms): 8 s on 16 vCPUs (Intel Xeon).", "melt, quench and vibrations of the glass with PET-MAD, 6 runs (104 atoms): 1,977 to 2,547 s each on 4 vCPUs (AMD EPYC).", "r²SCAN relaxation of the glass in the DFT code, 6 runs (104 atoms): 116 to 1,051 s each on 16 vCPUs (AMD EPYC, Intel Xeon).", "levels of the glass in the DFT code, once with HSE06 and twice with dielectric-dependent PBE0, 6 runs (104 atoms): 361 to 613 s each on 16 vCPUs (AMD EPYC, Intel Xeon).", "melt and quench of the insulator on the channel with PET-MAD, 10 runs (274 atoms): 1,309 to 3,996 s each on 16 vCPUs (AMD EPYC).", "r²SCAN relaxation of the stack in the DFT code, 10 runs (370 atoms): 213 to 628 s each on 16 vCPUs (AMD EPYC, Intel Xeon)."]}